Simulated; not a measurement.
{"formula": "Cs3Na2LaF9", "space_group": "P-3m1", "property": "Bader charges", "method": {"name": "r²SCAN, with Bader's analysis of the density", "program": "our DFT code", "known_error": "In our tests on over 100 crystals, our DFT code's and VASP's mean charges of an element differed by 0.01 e in the median, and by about 0.3 e at most, in perchlorates, where our DFT code's match a calculation with all the electrons."}, "notes": ["Sites are numbered by element in the order of the structure's list, and are given only where an element's atoms differ by 0.05 e or more.", "A Bader charge is not an oxidation state: in a salt it's usually smaller, and in an alloy it also counts how the atoms share the space.", "Our own script averages the atoms' charges, and gives any maximum of the density on a bond between two like atoms of a non-metal or metalloid to those atoms.", "Electrons between the atoms, as in an electride, count as an atom's unless the density has a maximum there.", "The remaining notes are on the crystal's structure and ground state.", "r²SCAN can give a metal moments that are too large, or that the real one lacks, and can choose the wrong order."], "caution": "The crystal's structure or ground state is in some doubt; see the notes after the results.", "structure": {"cell": {"a": 6.43, "c": 8.1}, "sites": [["Cs", "1a", 0, 0, 0], ["Cs", "2d", "1/3", "2/3", 0.3084], ["Na", "2d", "1/3", "2/3", 0.8271], ["La", "1b", 0, 0, 0.5], ["F", "3e", 0.5, 0, 0], ["F", "6i", 0.1665, 0.8335, 0.6707]], "relaxed_in": "r²SCAN", "starting_structure": "a calculated one from the Alexandria database"}, "values": {"mean_charges_e": {"Cs": 0.92, "Na": 0.9, "La": 2.29, "F": -0.76}, "charges_of_unlike_sites_e": {"F1": -0.63, "F2": -0.83}, "mean_basin_volumes_Å3": {"Cs": 34.1, "Na": 7.9, "La": 18.2, "F": 17.1}}, "ground_state": {"method": "r²SCAN", "program": "our DFT code", "energy_above_hull_meV_per_atom": 55, "magnetic_order": "ferromagnetic", "kind_of_order_is_decided_in_this_method": false}, "notes_on_the_results": {"notes": ["The remaining notes are on the crystal's structure and ground state.", "The magnetic order is undecided, since the lowest states are too close to rank with confidence.", "A distortion to a lower symmetry strains the crystal by up to 1.3% and shifts atoms by up to 0.03 Å, which is averaged out in the structure that is given.", "The ground state's Fermi level lies about 0.2 eV below a gap of about 7.3 eV, with 1 hole between them for every 15 atoms. The crystal's carriers and moments are those of holes in its anions' p bands. A functional without exact exchange spreads such holes too far, and so can a hybrid on the same symmetric structure. A real crystal would probably trap them, on single anions or in bonds between two, and not be a magnetic metal."]}, "run_times": {"this_property": ["Our DFT code, r²SCAN single point with Bader charges (30 atoms, 192 k-points, spin-polarised): 7.1 min on 16 vCPUs (Intel Xeon)."]}}